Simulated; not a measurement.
{"formula": "Rb2Zr(IO3)6", "space_group": "R-3", "property": "large polarons", "method": {"name": "r²SCAN, by Fröhlich's model and Feynman's solution of it, from the band masses, the Born charges and the vibrations at Γ", "program": "dft", "known_error": "In our tests on six simple semiconductors and halides, the electrons' coupling lay within 20% of the value that follows from measurements in five (listed by Devreese, arXiv:cond-mat/0004497) and was half of it in CuCl (whose measured phonon we took from memory), and holes, edges of d or f bands and compounds of Pb, Bi or Po weren't tested."}, "notes": ["Spin–orbit coupling is left out. Where an edge is made of the levels of I, other than s levels, it can change that carrier's mass severalfold, and the other values change with the mass.", "Masses are in electron masses, at the polar phonons' energy from each band edge, and α is the Fröhlich coupling. The model leaves out short-range forces, which can trap a carrier whatever its α.", "Here k is in the reciprocal vectors of the cell that is given.", "The remaining notes are on the crystal's structure and ground state.", "The gap in r²SCAN is typically 20 to 30% too narrow, by our tests."], "structure": {"cell": {"a": 11.63, "c": 11.599}, "sites": [["Rb", "6c", 0, 0, 0.3335], ["Zr", "3a", 0, 0, 0], ["I", "18f", 0.0137, 0.3954, 0.7807], ["O", "18f", 0.0434, 0.5781, 0.3564], ["O", "18f", 0.0463, 0.1586, 0.1104], ["O", "18f", 0.0681, 0.5478, 0.122]], "relaxed_in": "r²SCAN", "starting_structure": "a measured one from the Crystallography Open Database"}, "values": {"electron_frohlich_coupling": 7.06, "electron_polaron_binding_meV": null, "electron_polaron_mass_m_e": null, "hole_frohlich_coupling": 7.09, "hole_polaron_binding_meV": null, "hole_polaron_mass_m_e": null, "mean_longitudinal_polar_phonon_meV": 40}, "ground_state": {"method": "r²SCAN", "program": "dft", "energy_above_hull_meV_per_atom": 0, "magnetic_order": "none"}, "notes_on_the_results": {"notes": ["ε∞ is 3.74 and ε₀ is 13.9, and 1/ε∞ − 1/ε₀, as a mean over directions, is 0.195. The longitudinal polar modes that screen most lie between 13 and 102 meV. One mean stands for them only roughly.", "Electrons, at the zone-boundary point k = (0, 1, 0.5): the conductivity mass is 2.6, and α uses ⟨√m⟩² = 3.3. Summed over the polar modes, α is 7.06, and with a mean phonon of 41 meV the length √(ħ/2mω) is 5.3 Å. The polaron is bound by 337 meV, and its mass is 110. With the band's anisotropy, the coupling is taken to add to the polaron's mass as α = 8.39 would in a round band. By direction and band, the masses run from about 1.3 to 6.2 or more, so one mass stands for them only roughly. The polaron's binding and mass count as no value, since so strongly coupled a carrier may well trap itself and hop, which a large polaron's model doesn't describe.", "Holes, at Γ: the conductivity mass is 3.1, and α uses ⟨√m⟩² = 3.3. Summed over the polar modes, α is 7.09, and with a mean phonon of 41 meV the length √(ħ/2mω) is 5.3 Å. The polaron is bound by 339 meV, and its mass is 97. With the band's anisotropy, the coupling is taken to add to the polaron's mass as α = 7.99 would in a round band. The polaron's binding and mass count as no value, since so strongly coupled a carrier may well trap itself and hop, which a large polaron's model doesn't describe."]}, "run_times": {"this_property": ["r²SCAN DFPT Γ-point phonons, permittivity and Born charges with their ground state (27 atoms, 3×3×3 k-mesh, further k-points of its own for the field's response): 65 s on 16 vCPUs (AMD EPYC).", "r²SCAN single point with band energies, 2 runs (27 atoms, 3×3×3 k-mesh, bands at 77 k-points): 23 to 24 s each on 16 vCPUs (AMD EPYC).", "Together these used 30 vCPU-minutes."]}}